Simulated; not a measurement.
{"formula": "Tb3ONSe2", "space_group": "C2/m", "property": "point defect", "of": {"defect": "N vacancy"}, "method": {"name": "r²SCAN supercell at one k-point, searched from several starting structures in PBEsol, corrected for its size, and set against HSE06's band edges", "program": "VASP 6.6.1, with our DFT code for the band edges and the permittivity, and pydefect 0.10.1 for the correction", "known_error": "Seven anion vacancies' levels were 0.6 eV from measured ones on average; formation energies were 0.5 eV off for Schottky and Frenkel pairs, nearly all in halides, and a like calculation of neutral oxygen vacancies was 0.8 eV off."}, "notes": ["Charges from +3 to +1 were calculated, in a supercell of 56 atoms whose images lie 9.7 Å apart. There, at one mean-value k-point, away from Γ, VASP relaxed six defect structures with PBEsol, and then, with r²SCAN, the best at each charge that the defect held. A relaxation stops, often at its first step in the second functional, once it is predicted to gain under 4 meV more in the first or 8 meV in the second, and that gain is counted. One that runs out of steps may have up to 50 meV left. The size correction (after Kumagai and Oba) uses a static permittivity of 13.0 to 16.6 by axis.", "Aligned by the mean electrostatic potential, HSE06's valence-band top lies 0.35 eV below r²SCAN's, and its conduction-band bottom 0.13 eV above r²SCAN's, whose gap is 2.45 eV with the supercell's settings. The 4f electrons of Tb are held in the core, so any band edge, level or trapping that they would bring is left out. Unless it is said below, a deep level stays put while those edges move, so its depth changes by that edge's shift.", "The remaining notes are on the crystal's structure and ground state.", "Tb is calculated as trivalent, with its 4f electrons held in the core, so their moment and levels are left out. Its PAW file is pslibrary's, regenerated with an added f projector that was set by agreement with VASP.", "Tb's filled 4f level can really lie above the anions' bands, and narrow the gap greatly.", "The gap in r²SCAN is usually too narrow, unless a real 4f level lies inside it."], "caution": "Some of these results are doubtful; see the notes after them.", "structure": {"cell": {"a": 15.548, "b": 3.914, "c": 9.753, "beta": 98.17}, "sites": [["Tb", "4i", 0.0476, 0, 0.2586], ["Tb", "4i", 0.1943, 0, 0.675], ["Tb", "4i", 0.3926, 0, 0.0555], ["O", "4i", 0.4627, 0, 0.8623], ["N", "4i", 0.0952, 0, 0.811], ["Se", "4i", 0.2141, 0, 0.1497], ["Se", "4i", 0.3702, 0, 0.5289]], "relaxed_in": "r²SCAN", "starting_structure": "a calculated one from the Materials Project"}, "values": {"host_band_gap_eV": 2.94, "stable_charges": [3, 2, 1, 0], "further_charges_may_be_stable": true, "transition_levels": [{"charges": "+3/+2", "above_valence_band_eV": 1.02, "below_conduction_band_eV": 1.92}, {"charges": "+2/+1", "above_valence_band_eV": 1.76, "below_conduction_band_eV": 1.17}, {"charges": "+1/0", "above_valence_band_eV": null, "below_conduction_band_eV": null}], "formation_energy_with_fermi_level_at_valence_band_top_eV": {"+3": -3.89, "+2": -2.88, "+1": -1.11, "0": null}, "formation_energy_with_fermi_level_in_mid_gap_eV": 0.06, "growth_for_these_energies": {"favours_the_defect": "most", "chemical_potentials_from_elements_at_0_K_eV": {"N": -2.75}, "in_equilibrium_with": ["solid Tb₄N₂Se₃ from the Materials Project", "solid TbN from the Materials Project", "solid Tb₅Se₆ from Alexandria"]}, "opposite_growth": {"chemical_potentials_from_elements_at_0_K_eV": {"N": -1.03}, "in_equilibrium_with": ["N₂ gas at 1000 K and 1 bar"], "adds_to_formation_energy_eV": 1.72}, "unpaired_electrons": {"+3": 0, "+2": 1, "+1": 0}, "capture_of_a_carrier": {"charge_before": 1, "captures": "hole", "zero_phonon_line_eV": 1.76, "relaxation_energy_eV": 0.37, "mean_phonon_energy_meV": 31, "huang_rhys_factor": 12.3, "classical_barrier_to_nonradiative_capture_eV": 1.29, "emission_peak_if_radiative_eV": 1.39, "emission_width_at_300_K_eV": 0.35}}, "ground_state": {"method": "r²SCAN", "program": "our DFT code", "energy_above_hull_meV_per_atom": 2, "magnetic_order_without_4f_moments": "none"}, "notes_on_the_results": {"notes": ["The level (+1/0) isn't settled: at a charge of 0, its electron might trap itself in so polar a crystal, and no distortion that would trap it was calculated. It isn't known whether the defect can turn negative.", "At a charge of +3, its 4 nearest Tb (at first 2.17 to 2.34 Å away) move by 0.3 to 0.7 Å outwards. At a charge of +2, with one unpaired electron and 77% of the atoms' spin on four Tb, its 4 nearest Tb (at first 2.17 to 2.34 Å away) move by 0.2 to 0.5 Å outwards. At a charge of +1, its 4 nearest Tb (at first 2.17 to 2.34 Å away) move by 0.1 to 0.3 Å outwards.", "The competing phases have Tb only as trivalent, so a real phase with another valence could raise the defect's least cost. These energies put the crystal 2 meV per atom above its competing phases of other formulas, which is within the functional's error, so it is taken as level with them, which narrows the chemical potentials' range or fixes them.", "At a charge of +1 the defect can capture a hole from the valence-band top, which frees 1.76 eV. The atoms then move, by 2.8 amu^½ Å in mass-weighted distance, and give 0.37 eV to phonons, so the emission peaks at 1.39 eV. Of that relaxation, 0.15 eV is the correction for the cell's size, mostly for the ions' polarisation beyond it. The motion and its forces are only those within the cell. By the forces that set off that motion, the phonons' mean energy is 31 meV, and so the Huang–Rhys factor is 12. That makes the band 0.25 eV wide at half its height in the cold, and 0.35 eV at 300 K. The two states' parabolas cross 1.3 eV up, which is the classical barrier to capture without light. Any error in HSE06's gap passes into these energies. Stiff modes rule the phonons' mean energy, so the Huang–Rhys factor is a lower bound. In our tests in GaN, this method's emission peaks were 0.15 to 0.9 eV too low.", "These further numbers aren't settled. With a calculated band mass of 0.97 free-electron masses, a hydrogen-like model would bind the electron at a charge of 0 by roughly 0.059 eV.", "These numbers aren't settled, and are only for information. With the Fermi level at the valence-band top, the formation energy came out at 1.76 eV or less at a charge of 0. A bound isn't a run's energy, but that of the next charge with a weakly bound carrier added.", "N₂ and O₂ are taken as no richer than at 1000 K and 1 bar, and all else is at 0 K. With the Fermi level less than 1.44 eV above the valence-band top its energy is below zero, so it would form until it had pushed the Fermi level back.", "HSE06 often makes so wide a gap too narrow, by a few tenths of an eV or, in the widest, by over 2 eV, so levels may lie further from one edge or both than is given, and one just inside the true gap may be missed. The edges' error also passes into the formation energies of charged states, and of those with a shallow or localised carrier."]}, "run_times": {"this_property": ["Our DFT code, r²SCAN single point (14 atoms, 36 k-points): 11 s on 4 vCPUs (AMD EPYC).", "Our DFT code, HSE06 single point with band energies (14 atoms, 36 k-points, bands at 2 k-points): 2.6 min on 16 vCPUs (AMD EPYC).", "Our DFT code, r²SCAN single point with band energies (14 atoms, 81 k-points, bands at 4 k-points): 24 s on 4 vCPUs (AMD EPYC).", "Our DFT code, r²SCAN DFPT Γ-point phonons, permittivity and Born charges with their ground state (14 atoms, 60 k-points, 768-point k-mesh for the field's response in a reduced basis): 24 min on 16 vCPUs (AMD EPYC).", "pydefect, finite-size charge corrections, 11 runs: 2 to 3 s each on 4 vCPUs, summing to 27 s.", "Its runs, timed or not, include those on the perfect crystal, and any on an element, but not those behind its hull of competing phases."]}}